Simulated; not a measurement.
{"formula": "Na3CoO3", "space_group": "P-1", "property": "surface energy and band edges", "of": {"face": "(0 0 1)", "termination": "Na, with O at 0.46 Å beneath it as cut"}, "method": {"name": "r²SCAN+U (U = 2.3 eV on Co) on a slab", "program": "dft", "known_error": "Magnets with a gap are untested, and on ten faces of other crystals ionisation energies were on average 0.8 eV too low in r²SCAN and 0.4 eV off in HSE06, and up to 1.7 and 1.1 too low. No slab in those tests had a U."}, "notes": ["The slab was started in the crystal's magnetic order, and no other was tried at the face.", "The band edges are the crystal's own, and leave out the face's states in the gap.", "The moments are sizes, for each element's outermost atoms, however deep those lie. Each is within a sphere whose radius is about 0.4 of its atom's shortest bond, so a change in that bond at the face changes the value by that alone.", "The cut breaks 18.0 Na–O (2.28 to 2.44 Å) bonds per nm², for the two new faces together.", "In the slab's middle, the orbitals that have a U started from the crystal's own filling. Near its faces they went on from a thinner slab's, which had started from that too. The free atoms were slightly shaken. The outer ions' other fillings weren't searched, and one may lie lower.", "The slab is bare and stoichiometric. A learned potential (PET-OMat) chose its cut and starting positions, from which r²SCAN+U relaxed it, with its middle held. A reconstruction may have been missed.", "The remaining notes are on the crystal's structure and ground state.", "In our tests on oxides, the gap in r²SCAN with a U missed measured ones by 0.5 eV on average, and was about as often too wide as too narrow.", "r²SCAN+U can choose the wrong magnetic order, or give one to a crystal that really has none."], "caution": "The crystal's structure or ground state is in some doubt; see the notes after the results.", "structure": {"cell": {"a": 5.69, "b": 5.878, "c": 6.325, "alpha": 64.38, "beta": 89.37, "gamma": 85.55}, "sites": [["Na", "2i", 0.0632, 0.245, 0.2561], ["Na", "2i", 0.357, 0.7293, 0.0201], ["Na", "2i", 0.4385, 0.7315, 0.5549], ["Co", "2i", 0.1404, 0.3086, 0.6905], ["O", "2i", 0.1945, 0.5758, 0.374], ["O", "2i", 0.2421, 0.0292, 0.6554], ["O", "2i", 0.2534, 0.4069, 0.8999]], "relaxed_in": "r²SCAN+U (U = 2.3 eV on Co)", "starting_structure": "a measured one from the Crystallography Open Database", "slab": {"atoms": 84, "thickness_A": 17.1, "surface_cell": {"a": 5.69, "b": 11.76, "gamma": 94.5}}}, "values": {"surface_energy_J_per_m2": 0.71, "ionisation_energy_eV": 3.63, "electron_affinity_eV": 1.42, "gap_at_face_eV": 2.05, "filled_surface_states_above_valence_top_eV": 0.16, "tensile_surface_stress_averaged_over_directions_N_per_m": -0.1, "outer_atoms_move_out_from_slab_middle_A": {"Na": -0.14}, "moment_within_spheres_of_topmost_atoms_μB": {"Co": 2.71}, "their_moment_within_spheres_in_the_crystal_μB": {"Co": 2.75}}, "ground_state": {"method": "r²SCAN+U", "program": "dft", "energy_above_hull_meV_per_atom": 0, "magnetic_order": "antiferromagnetic"}, "notes_on_the_results": {"notes": ["A calculation of the band edges in HSE06 failed.", "Another cut of this face gives 0.74 J/m².", "The remaining notes are on the crystal's structure and ground state.", "Learned potentials relaxed some other structures of this formula and put them higher, and DFT didn't calculate them, so one may still be lower."]}, "run_times": {"this_property": ["The learned potential PET-OMat, first guess at the structure, which DFT may not use (28 atoms): 16 s on 4 vCPUs (AMD EPYC).", "The learned potential PET-OMat, screening and relaxations of candidate slabs, 6 runs: from 8 s (at most 96 atoms) to 12 min (at most 200 atoms, 7 faces) on 16 vCPUs (AMD EPYC), summing to 29 min.", "r²SCAN+U relaxation in a fixed cell, 12 runs (spin-polarised): from 42 s (28 atoms, 40 k-points, 5 steps) to 8.8 min (168 atoms, 4 k-points, cell with vacuum, 5 steps) on 16 vCPUs (AMD EPYC), summing to 25 min.", "r²SCAN+U relaxation in a fixed cell (252 atoms, 4 k-points, spin-polarised, cell with vacuum, 6 steps): 10 min on 32 vCPUs (AMD EPYC).", "r²SCAN+U single point, 18 runs (spin-polarised): from 11 s (28 atoms, 40 k-points) to 8.6 min (252 atoms, 4 k-points, cell with vacuum) on 16 vCPUs (AMD EPYC), summing to 24 min.", "r²SCAN+U single point with band energies, 6 runs (spin-polarised): from 9 s (28 atoms, 24 k-points, bands at 1 k-point) to 29 min (252 atoms, 4 k-points, bands at 14 k-points, cell with vacuum) on 16 vCPUs (AMD EPYC), summing to 44 min.", "HSE06 single point with band energies (28 atoms, 24 k-points, bands at 2 k-points, spin-polarised): 60 s on 16 vCPUs (AMD EPYC).", "HSE06 single point, 2 runs (56 atoms, 4 k-points, spin-polarised, cell with vacuum): 72 to 76 min each on 16 vCPUs (AMD EPYC).", "HSE06 single point (168 atoms, 1 k-point, spin-polarised, cell with vacuum): 59 min on 32 vCPUs (Intel Xeon).", "HSE06 single point, unfinished, 2 runs (56 atoms, 6 k-points, spin-polarised, cell with vacuum): 5.0 h each on 16 vCPUs (AMD EPYC).", "Together these used 269 vCPU-hours.", "These runs were for 5 cuts of its faces together."]}}